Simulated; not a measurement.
{"formula": "SrMg5Au2", "space_group": "Immm", "property": "orbital make-up of the electronic states", "method": {"name": "r²SCAN, with Löwdin's projections of the states", "program": "our DFT code", "known_error": "In our tests on 61 crystals, our DFT code and VASP agreed within 0.05 eV on a centre and 1 point on a share nine times in ten, but another choice of orbitals often changes a share by 10 to 60% of itself, and typically moves a centre by 0.1 eV, or by 0.3 for an early metal's d and 0.7 for a metal's p."}, "notes": ["Our DFT code projects the states on free atoms' orbitals, made orthogonal by Löwdin's method, and our own script averages over energy, so counts and shares are approximate.", "A shell's centre is the mean energy of the middle 80% of its filled states, over all its element's atoms, and its marks are the means around their 10% and 90% points. Its count includes its share of the bonds, so a formally empty shell has one too.", "Energies are from the Fermi level, and states are counted down to −12 eV. A shell may have gaps between its marks, so its centre is a mean and needn't be a level. Weight in a distant band can pull a mark far out, and the centre too.", "Densities of states are of both spins, and are converged to about 5%, except beside narrow peaks and in dips. Those at the Fermi level are averaged over about 0.1 eV, so beside a steep edge they take in its tail.", "The empty d shell of Sr is projected on for the shares, and not for the counts.", "The d shell of Sr is wide enough to take in part of the neighbours' states, so its weight at the Fermi level can be too high.", "These states are calculated without spin–orbit coupling, which would split Au 5d."], "caution": "Some of these results are doubtful; see the notes after them.", "structure": {"cell": {"a": 4.359, "b": 8.275, "c": 10.519}, "sites": [["Sr", "2a", 0, 0, 0], ["Mg", "2d", 0.5, 0, 0.5], ["Mg", "8l", 0, 0.1846, 0.3376], ["Au", "4j", 0.5, 0, 0.245]], "relaxed_in": "r²SCAN", "starting_structure": "a calculated one from the Alexandria database"}, "values": {"filled_shells": {"Au 5d": {"electrons_per_atom": 9.8, "centre_eV": -5.13, "lower_mark_eV": -5.4, "upper_mark_eV": -4.8}}, "states_at_the_fermi_level_per_eV_per_atom": 0.48, "mean_states_per_eV_per_atom_in_ranges_from_the_fermi_level": {"−1.5 to 0 eV": 0.39, "−0.3 to 0 eV": 0.46, "0 to 0.3 eV": 0.48, "0 to 1.5 eV": 0.4}, "shares_at_the_fermi_level_percent": {"Sr 4d": 24, "Au 5d": 2, "the rest": 74}, "states_at_the_fermi_level_per_eV_per_atom_of_its_element": {"Sr 4d": 0.91, "Au 5d": 0.044}}, "ground_state": {"method": "r²SCAN", "program": "our DFT code", "energy_above_hull_meV_per_atom": 13, "magnetic_order": "none"}, "notes_on_the_results": {"notes": ["Within 1.5 eV of the Fermi level the density of states, per eV and atom and averaged over about 0.1 eV, is highest (0.49) at −0.50 eV. Within 1.5 eV of the Fermi level it is lowest (0.26) at +1.25 eV.", "The rest of the states lies in shells that aren't named, such as most elements' outer s, or in no orbital, as between the atoms. At the Fermi level it is so large that the named shells are a poor description. Most metals' empty p shells aren't projected on, so their neighbours' counts and shares take in part of that weight."]}, "run_times": {"this_property": ["Our DFT code, r²SCAN single point with density of states, 2 runs (8 atoms, 9×9×9 k-mesh, 17×17×17 k-mesh for the density of states): 38 to 42 s each on 16 vCPUs (AMD EPYC).", "Of these, the runs added for the analysis of the shells (methods run: r²SCAN) used 10 vCPU-minutes.", "Of these, the runs added for the analysis of the Fermi level (methods run: r²SCAN) used 11 vCPU-minutes.", "A calculation may also rest on runs that weren't added for it."]}}